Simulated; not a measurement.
{"material": "amorphous SiO₂/largely crystalline HfO₂ with an oxide layer of Ge, at 3.6×10¹⁴ cations/cm²", "family": "thinner and thicker dipole layers between amorphous silica and largely crystalline hafnia", "design": {"dopant": "Ge", "codopant": null, "share": 50, "cations": 4}, "added_cations_1e14_per_cm2": {"Ge": 3.63}, "method": "Learned potentials made this structure. NEP89 quenched the two films, and PET-MAD relaxed them, and then, with every mass set to 25 u, melted the middle of the stack at 5000 K, held it at 3200 K for 4.5 ps, cooled it to 1400 K in 9 ps and then to 100 K, and relaxed it. r²SCAN at 500 eV (PAW, Γ point, dipole correction) then relaxed it for up to 12 steps, towards 0.12 eV/Å. Atoms tagged 0 stayed where the potentials put them, and those tagged 2 moved as one body. The undoped stacks' and crystalline oxides' values were calculated beforehand in the DFT code, with the same PAW files. A threshold shift is the vacuum step of a blank, which is the same stack with a layer of HfO₂, less this stack's. The blank's layer has as many cations as this one. What HSE06 adds to the blank is taken from a blank with eight. No cell was tested for whether bonds still join the silica to the hafnia.", "check_against_measurements": "At this dose the method failed its check. With La, Al and Y, mean shifts from the blank were 0.165 V off, where predicting no shift gives 0.166, though the three came out in the measured order. From the stack with no layer, which wasn't the check's zero, they were 0.05 V off. The measured values were interpolated or scaled from other doses, and the other elements and quantities are unchecked at this one. No measured shift was compared for Ge.", "limits": "There is no silicon channel, gate metal or fixed charge, and the layer was put at the interface by hand. The potentials have no explicit long-range electrostatics. PET-MAD's energies favour large dipoles more than r²SCAN's do, so it probably exaggerates differences between layers. The slab's free faces can set its gap. The melt's height is fixed by an assumed volume for each oxide, which the added thickness mostly repeats.", "note": "This is one small glass. Its step scatters from glass to glass by 0.6 to 1.2 V, depending on the layer, so only the mean of many is a prediction. A state's shares are as the DFT code divides it among the atoms, and another division would give other shares.", "zero_of_the_shifts": "The blank only adds HfO₂ to HfO₂, which should shift nothing, yet its vacuum step lies 0.21 ± 0.05 V from that of the stack with no layer, for an unknown cause. So the zero of these shifts is unsure by about that much, and those from the blank were mostly more negative than the measured ones.", "threshold_shift_of_all_cells_V": {"mean": 0.013, "standard_error": 0.075, "cells": 125, "mean_from_the_stack_with_no_layer": 0.232}, "r2SCAN": {"vacuum_step_hafnia_less_silica_eV": -1.16, "slab_gap_eV": 4.14, "highest_filled_state_shares": {"Si": 0.01, "O": 0.95, "Hf": 0.04, "Ge": 0.0}, "lowest_empty_state_shares": {"Si": 0.05, "O": 0.58, "Hf": 0.06, "Ge": 0.31}, "threshold_shift_V": -0.174, "largest_force_left_eV_per_angstrom": 0.092, "dopants": {"Ge": {"effective_coordination_number": 3.98, "oxygen_bond_angstrom": 1.749, "share_of_its_oxygens_on_Si": 0.62, "share_of_its_oxygens_on_Hf": 0.23}}, "Si_O_Si_bridges": 42, "oxygens_on_one_Si": 12, "O_O_bonds": 0}, "structure_from_the_learned_potentials": {"cell_angstrom": [10.5, 10.5, 28.0], "elements": "Si O O Si Si O O O O Si O O O Si O Si O Si O O O O Si O Si Si Si Si O O Si O O O Si Si Si Si O O O O Si O O O Si O O O O O O O O Si O O O O O O O O O Si O Si O Si O Si O O O Hf O O Hf O Hf Hf Hf O O Hf Hf O Hf O O O Hf O Hf O O O O O Hf Hf O O Hf O Hf O O O O O O Hf Hf O O Hf O O O O O Hf O Hf O O O Hf O Hf O O O Hf Hf O O Hf O O O O O O O Ge O Ge Ge O O Ge O O", "tags": "011110101110101011011100011100110011010010000101001111111101111000100001212211212121211222211211112122212211112111122122121122222212211212112121111111111111", "positions_angstrom": [[6.169, 8.598, 8.509], [0.811, 9.893, 10.817], [10.094, 3.095, 9.739], [9.689, 9.864, 10.857], [6.644, 5.076, 10.538], [3.147, 6.063, 6.75], [2.542, 5.2, 10.997], [7.966, 6.501, 6.006], [5.379, 8.454, 9.983], [0.901, 9.995, 14.483], [10.323, 3.255, 15.024], [3.481, 0.656, 8.169], [7.954, 4.18, 10.309], [1.668, 5.991, 7.44], [5.635, 9.908, 12.33], [1.436, 3.488, 6.141], [1.212, 9.062, 13.231], [4.06, 2.104, 15.514], [7.749, 8.847, 8.7], [0.478, 3.696, 17.383], [4.994, 1.508, 10.144], [1.37, 7.404, 11.389], [9.06, 3.06, 6.486], [9.16, 4.525, 7.131], [2.323, 1.757, 8.357], [9.504, 4.17, 10.737], [5.43, 6.022, 13.133], [1.399, 6.165, 10.404], [2.502, 4.258, 5.128], [5.231, 5.897, 5.35], [8.386, 7.545, 9.451], [9.596, 3.673, 12.267], [0.892, 1.212, 8.879], [1.892, 6.64, 8.92], [4.858, 8.739, 11.508], [0.915, 2.079, 15.381], [6.396, 6.218, 6.494], [1.732, 8.921, 11.716], [6.425, 4.864, 7.431], [9.197, 1.808, 7.52], [9.816, 9.722, 15.081], [5.918, 7.503, 7.349], [6.14, 3.351, 6.854], [2.119, 2.193, 6.805], [5.834, 2.175, 7.924], [3.012, 2.935, 9.283], [3.899, 4.96, 5.777], [3.294, 9.182, 11.46], [10.445, 3.09, 5.546], [4.702, 3.563, 6.105], [9.192, 3.523, 19.191], [3.636, 3.134, 11.853], [10.408, 5.5, 10.506], [1.56, 4.493, 13.319], [5.034, 7.426, 12.445], [4.263, 2.974, 10.346], [5.314, 4.242, 10.048], [9.134, 0.541, 9.874], [7.493, 2.953, 5.972], [4.025, 5.244, 13.325], [7.171, 6.538, 9.947], [9.262, 8.3, 10.571], [2.469, 2.598, 15.435], [9.209, 6.753, 8.338], [0.376, 6.528, 6.519], [5.028, 0.92, 8.588], [9.19, 10.174, 12.348], [9.854, 1.72, 9.002], [5.696, 10.062, 8.088], [9.309, 6.097, 6.889], [1.32, 4.409, 7.501], [2.913, 4.496, 12.412], [7.434, 10.149, 21.055], [5.778, 8.732, 19.172], [2.181, 2.414, 22.82], [5.685, 3.785, 21.345], [7.914, 8.071, 13.926], [9.368, 5.708, 14.161], [3.936, 6.369, 22.448], [9.168, 8.821, 19.174], [2.184, 3.784, 21.347], [5.795, 10.028, 17.322], [9.184, 9.035, 21.348], [5.674, 0.983, 18.862], [5.687, 5.224, 22.871], [7.438, 2.23, 18.643], [0.462, 7.509, 18.762], [7.433, 7.623, 20.863], [0.436, 6.37, 22.448], [0.431, 7.622, 20.863], [9.184, 7.665, 22.821], [9.134, 6.255, 18.982], [2.276, 9.982, 17.45], [5.686, 10.474, 22.87], [2.146, 4.929, 17.735], [2.083, 9.753, 15.503], [6.264, 6.037, 14.552], [5.516, 9.532, 15.39], [2.181, 7.664, 22.823], [9.283, 1.02, 18.839], [2.183, 9.034, 21.349], [7.436, 6.37, 22.447], [3.929, 7.622, 20.864], [6.445, 5.273, 12.126], [0.434, 1.121, 22.445], [0.434, 10.148, 21.057], [0.461, 2.225, 18.748], [3.98, 8.908, 17.434], [0.479, 1.209, 16.741], [2.078, 3.546, 19.315], [0.43, 2.372, 20.861], [5.89, 6.247, 18.495], [3.828, 5.99, 17.122], [9.288, 4.883, 17.549], [7.478, 7.477, 18.711], [9.184, 10.473, 22.871], [3.928, 2.372, 20.862], [5.448, 4.561, 17.237], [0.436, 4.899, 21.058], [2.185, 10.473, 22.872], [2.232, 6.3, 19.138], [5.682, 2.415, 22.816], [2.19, 8.762, 19.199], [4.043, 7.37, 18.709], [2.187, 5.222, 22.872], [3.935, 1.121, 22.446], [9.182, 2.415, 22.817], [3.935, 4.898, 21.057], [5.682, 7.665, 22.819], [9.185, 3.786, 21.345], [0.825, 1.069, 14.105], [7.435, 1.122, 22.444], [3.934, 10.148, 21.058], [7.48, 3.822, 17.296], [2.193, 1.02, 18.797], [5.684, 9.036, 21.346], [3.97, 2.084, 18.819], [7.43, 2.374, 20.86], [5.679, 3.511, 19.103], [9.16, 10.105, 17.423], [9.186, 5.224, 22.871], [8.127, 6.353, 16.538], [7.435, 4.901, 21.055], [7.531, 8.856, 17.217], [3.707, 3.57, 17.556], [4.065, 1.03, 16.828], [5.172, 3.271, 15.659], [10.344, 4.344, 13.669], [0.514, 6.154, 17.218], [8.5, 9.712, 13.854], [5.65, 0.018, 13.986], [4.441, 1.273, 14.157], [7.364, 0.487, 14.13], [7.951, 6.563, 14.815], [0.438, 9.05, 17.427], [7.473, 0.864, 17.093]]}, "structure_after_r2SCAN": {"cell_angstrom": [10.5, 10.5, 28.0], "elements": "Si O O Si Si O O O O Si O O O Si O Si O Si O O O O Si O Si Si Si Si O O Si O O O Si Si Si Si O O O O Si O O O Si O O O O O O O O Si O O O O O O O O O Si O Si O Si O Si O O O Hf O O Hf O Hf Hf Hf O O Hf Hf O Hf O O O Hf O Hf O O O O O Hf Hf O O Hf O Hf O O O O O O Hf Hf O O Hf O O O O O Hf O Hf O O O Hf O Hf O O O Hf Hf O O Hf O O O O O O O Ge O Ge Ge O O Ge O O", "tags": "011110101110101011011100011100110011010010000101001111111101111000100001212211212121211222211211112122212211112111122122121122222212211212112121111111111111", "positions_angstrom": [[6.169, 8.598, 8.509], [0.917, 9.861, 10.731], [10.111, 3.091, 9.734], [9.794, 9.856, 10.822], [6.702, 5.08, 10.558], [3.147, 6.063, 6.75], [2.732, 5.315, 10.988], [7.966, 6.501, 6.006], [5.441, 8.464, 10.004], [1.174, 10.144, 14.466], [10.573, 3.354, 15.032], [3.481, 0.656, 8.169], [8.033, 4.217, 10.345], [1.668, 5.991, 7.44], [5.752, 9.961, 12.329], [1.436, 3.488, 6.141], [1.379, 9.185, 13.213], [4.388, 2.306, 15.48], [7.749, 8.847, 8.7], [0.838, 3.9, 17.34], [5.006, 1.503, 10.141], [1.425, 7.427, 11.421], [9.06, 3.06, 6.486], [9.16, 4.525, 7.131], [2.323, 1.757, 8.357], [9.582, 4.166, 10.763], [5.564, 6.072, 13.166], [1.493, 6.186, 10.433], [2.502, 4.258, 5.128], [5.231, 5.897, 5.35], [8.399, 7.558, 9.452], [9.679, 3.652, 12.293], [0.892, 1.212, 8.879], [1.892, 6.64, 8.92], [4.967, 8.776, 11.536], [1.248, 2.246, 15.353], [6.396, 6.218, 6.494], [1.838, 8.946, 11.692], [6.425, 4.864, 7.431], [9.197, 1.808, 7.52], [10.082, 9.91, 15.08], [5.918, 7.503, 7.349], [6.14, 3.351, 6.854], [2.119, 2.193, 6.805], [5.834, 2.175, 7.924], [3.037, 2.935, 9.284], [3.899, 4.96, 5.777], [3.401, 9.19, 11.45], [10.445, 3.09, 5.546], [4.702, 3.563, 6.105], [9.559, 3.751, 19.165], [3.702, 3.175, 11.849], [10.533, 5.465, 10.56], [1.671, 4.58, 13.244], [5.169, 7.475, 12.482], [4.304, 2.983, 10.339], [5.387, 4.228, 10.056], [9.17, 0.519, 9.866], [7.493, 2.953, 5.972], [4.157, 5.286, 13.359], [7.196, 6.546, 9.958], [9.3, 8.309, 10.557], [2.793, 2.795, 15.387], [9.209, 6.753, 8.338], [0.376, 6.528, 6.519], [5.028, 0.92, 8.588], [9.411, 10.211, 12.333], [9.854, 1.72, 9.002], [5.696, 10.062, 8.088], [9.309, 6.097, 6.889], [1.32, 4.409, 7.501], [3.054, 4.572, 12.399], [7.801, 10.37, 21.033], [6.133, 8.951, 19.149], [2.547, 2.634, 22.798], [6.051, 4.006, 21.323], [8.159, 8.187, 13.929], [9.537, 5.78, 14.108], [4.303, 6.589, 22.426], [9.514, 9.04, 19.161], [2.551, 4.004, 21.326], [6.149, 10.232, 17.304], [9.55, 9.256, 21.326], [6.021, 1.198, 18.83], [6.053, 5.444, 22.849], [7.798, 2.433, 18.623], [0.809, 7.722, 18.743], [7.799, 7.844, 20.842], [0.803, 6.591, 22.426], [0.798, 7.843, 20.841], [9.55, 7.885, 22.799], [9.479, 6.473, 18.94], [2.611, 10.198, 17.411], [6.052, 10.694, 22.849], [2.505, 5.156, 17.711], [2.376, 9.886, 15.465], [6.457, 6.147, 14.555], [5.835, 9.703, 15.388], [2.548, 7.884, 22.801], [9.65, 1.247, 18.812], [2.55, 9.255, 21.327], [7.802, 6.591, 22.425], [4.295, 7.843, 20.842], [6.527, 5.284, 12.145], [0.801, 1.341, 22.424], [0.801, 10.368, 21.035], [0.83, 2.446, 18.727], [4.324, 9.133, 17.421], [0.869, 1.388, 16.728], [2.432, 3.776, 19.287], [0.797, 2.592, 20.839], [6.236, 6.46, 18.488], [4.186, 6.216, 17.104], [9.636, 5.082, 17.527], [7.821, 7.684, 18.702], [9.551, 10.694, 22.849], [4.294, 2.592, 20.84], [5.808, 4.776, 17.206], [0.802, 5.12, 21.036], [2.551, 10.693, 22.85], [2.586, 6.526, 19.111], [6.048, 2.636, 22.795], [2.542, 8.989, 19.172], [4.394, 7.592, 18.685], [2.554, 5.443, 22.851], [4.301, 1.342, 22.424], [9.548, 2.636, 22.795], [4.301, 5.119, 21.036], [6.048, 7.885, 22.797], [9.551, 4.006, 21.323], [1.147, 1.222, 14.086], [7.802, 1.342, 22.422], [4.3, 10.368, 21.036], [7.834, 3.998, 17.279], [2.551, 1.24, 18.77], [6.05, 9.256, 21.325], [4.324, 2.305, 18.798], [7.796, 2.595, 20.839], [6.036, 3.723, 19.08], [9.505, 10.306, 17.417], [9.552, 5.444, 22.849], [8.39, 6.485, 16.501], [7.802, 5.121, 21.033], [7.886, 9.048, 17.192], [4.07, 3.795, 17.539], [4.399, 1.246, 16.797], [5.499, 3.472, 15.626], [10.478, 4.385, 13.637], [0.855, 6.369, 17.205], [8.752, 9.825, 13.867], [5.892, 0.143, 13.949], [4.751, 1.452, 14.132], [7.605, 0.614, 14.029], [8.156, 6.669, 14.786], [0.779, 9.256, 17.417], [7.829, 1.063, 17.08]]}, "run_times": ["melt and quench of 2 cells with the learned potential PET-MAD, 64 runs (156 atoms): 2,518 to 5,607 s each on 4 vCPUs (AMD EPYC, Intel Xeon).", "r²SCAN relaxation, 128 runs (156 atoms): 89 to 1,239 s each on 16 vCPUs (AMD EPYC, Intel Xeon).", "HSE06 single point, 3 runs (156 atoms): 444 to 1,556 s each on 16 vCPUs (AMD EPYC, Intel Xeon)."]}